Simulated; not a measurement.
{"formula": "C16H15N3", "space_group": "P-1", "property": "electric field gradients and quadrupole couplings", "method": {"name": "r²SCAN+rVV10", "program": "dft", "known_error": "In our tests on 74 crystals, 83 quadrupole couplings of various elements lay typically 10% from the measured ones, and within 25% four times in five, though small ones can be far off."}, "notes": ["The gradients are for atoms at rest. Vzz is the tensor's principal value of largest size. A coupling is the size of eQVzz/h, for the isotope's tabulated quadrupole moment Q (Stone, IAEA, INDC(NDS)-0833, 2021). A site's number counts its element's sites in the structure's order.", "Our tests had no ²H, and no ¹⁴N in a molecule. Where water or a CH₃, NH₃ or NH₄ group turns, a measured coupling is an average, and can be far smaller.", "The remaining notes are on the crystal's structure and ground state.", "In a crystal of molecules, the gap in r²SCAN+rVV10 was typically 35 to 45% narrower than by G₀W₀ in our tests."], "caution": "Some of these results are doubtful; see the notes after them.", "values": {"sites": {"C1": {"Vzz_1e21_V_per_m2": 3.18, "asymmetry": 0.22}, "C2": {"Vzz_1e21_V_per_m2": -2.59, "asymmetry": 0.42}, "C3": {"Vzz_1e21_V_per_m2": -2.82, "asymmetry": 0.18}, "C4": {"Vzz_1e21_V_per_m2": 1.74, "asymmetry": 0.17}, "C5": {"Vzz_1e21_V_per_m2": 2.73, "asymmetry": 0.16}, "C6": {"Vzz_1e21_V_per_m2": 1.89, "asymmetry": 0.88}, "C7": {"Vzz_1e21_V_per_m2": -0.7, "asymmetry": 0.8}, "C8": {"Vzz_1e21_V_per_m2": 2.85, "asymmetry": 0.39}, "C9": {"Vzz_1e21_V_per_m2": 0.73, "asymmetry": 0.91}, "C10": {"Vzz_1e21_V_per_m2": 1.05, "asymmetry": 0.66}, "C11": {"Vzz_1e21_V_per_m2": 3.29, "asymmetry": 0.13}, "C12": {"Vzz_1e21_V_per_m2": 2.34, "asymmetry": 0.79}, "C13": {"Vzz_1e21_V_per_m2": 3.19, "asymmetry": 0.25}, "C14": {"Vzz_1e21_V_per_m2": 0.74, "asymmetry": 0.35}, "C15": {"Vzz_1e21_V_per_m2": 2.84, "asymmetry": 0.1}, "C16": {"Vzz_1e21_V_per_m2": 0.7, "asymmetry": 0.17}, "H1": {"Vzz_1e21_V_per_m2": 2.82, "asymmetry": 0.06, "isotope": "2H", "quadrupole_coupling_size_MHz": 0.195, "highest_NQR_line_MHz": 0.149}, "H2": {"Vzz_1e21_V_per_m2": 2.65, "asymmetry": 0.02, "isotope": "2H", "quadrupole_coupling_size_MHz": 0.183, "highest_NQR_line_MHz": 0.138}, "H3": {"Vzz_1e21_V_per_m2": 2.8, "asymmetry": 0.09, "isotope": "2H", "quadrupole_coupling_size_MHz": 0.193, "highest_NQR_line_MHz": 0.149}, "H4": {"Vzz_1e21_V_per_m2": 2.75, "asymmetry": 0.04, "isotope": "2H", "quadrupole_coupling_size_MHz": 0.19, "highest_NQR_line_MHz": 0.144}, "H5": {"Vzz_1e21_V_per_m2": 2.67, "asymmetry": 0.03, "isotope": "2H", "quadrupole_coupling_size_MHz": 0.184, "highest_NQR_line_MHz": 0.139}, "H6": {"Vzz_1e21_V_per_m2": 2.78, "asymmetry": 0.03, "isotope": "2H", "quadrupole_coupling_size_MHz": 0.192, "highest_NQR_line_MHz": 0.146}, "H7": {"Vzz_1e21_V_per_m2": 2.9, "asymmetry": 0.05, "isotope": "2H", "quadrupole_coupling_size_MHz": 0.201, "highest_NQR_line_MHz": 0.153}, "H8": {"Vzz_1e21_V_per_m2": 2.79, "asymmetry": 0.03, "isotope": "2H", "quadrupole_coupling_size_MHz": 0.193, "highest_NQR_line_MHz": 0.146}, "H9": {"Vzz_1e21_V_per_m2": 2.82, "asymmetry": 0.02, "isotope": "2H", "quadrupole_coupling_size_MHz": 0.195, "highest_NQR_line_MHz": 0.148}, "H10": {"Vzz_1e21_V_per_m2": 2.91, "asymmetry": 0.07, "isotope": "2H", "quadrupole_coupling_size_MHz": 0.201, "highest_NQR_line_MHz": 0.154}, "H11": {"Vzz_1e21_V_per_m2": 2.69, "asymmetry": 0.02, "isotope": "2H", "quadrupole_coupling_size_MHz": 0.186, "highest_NQR_line_MHz": 0.14}, "H12": {"Vzz_1e21_V_per_m2": 2.84, "asymmetry": 0.04, "isotope": "2H", "quadrupole_coupling_size_MHz": 0.196, "highest_NQR_line_MHz": 0.149}, "H13": {"Vzz_1e21_V_per_m2": 2.75, "asymmetry": 0.02, "isotope": "2H", "quadrupole_coupling_size_MHz": 0.19, "highest_NQR_line_MHz": 0.143}, "H14": {"Vzz_1e21_V_per_m2": 2.78, "asymmetry": 0.02, "isotope": "2H", "quadrupole_coupling_size_MHz": 0.192, "highest_NQR_line_MHz": 0.145}, "H15": {"Vzz_1e21_V_per_m2": 2.87, "asymmetry": 0.06, "isotope": "2H", "quadrupole_coupling_size_MHz": 0.198, "highest_NQR_line_MHz": 0.152}, "N1": {"Vzz_1e21_V_per_m2": -8.51, "asymmetry": 0.04, "Vzz_axis": "at 57° to its shortest bond (to C)", "isotope": "14N", "quadrupole_coupling_size_MHz": 4.2, "highest_NQR_line_MHz": 3.19}, "N2": {"Vzz_1e21_V_per_m2": -5.02, "asymmetry": 0.65, "Vzz_axis": "at 90° to its shortest bond (to N)", "isotope": "14N", "quadrupole_coupling_size_MHz": 2.48, "highest_NQR_line_MHz": 2.26}, "N3": {"Vzz_1e21_V_per_m2": 9.32, "asymmetry": 0.67, "Vzz_axis": "at 20° to its shortest bond (to N)", "isotope": "14N", "quadrupole_coupling_size_MHz": 4.6, "highest_NQR_line_MHz": 4.23}}}, "structure": {"cell": {"a": 7.901, "b": 7.743, "c": 9.785, "alpha": 89.42, "beta": 83.22, "gamma": 90.23}, "sites": [["C", "2i", 0.0322, 0.2769, 0.4349], ["C", "2i", 0.0659, 0.7638, 0.1239], ["C", "2i", 0.0733, 0.498, 0.2534], ["C", "2i", 0.0818, 0.5416, 0.7929], ["C", "2i", 0.0891, 0.1842, 0.5427], ["C", "2i", 0.1469, 0.3861, 0.3524], ["C", "2i", 0.1507, 0.7315, 0.5906], ["C", "2i", 0.1551, 0.4249, 0.8812], ["C", "2i", 0.1676, 0.7078, 0.7428], ["C", "2i", 0.1712, 0.9084, 0.1023], ["C", "2i", 0.258, 0.1938, 0.5684], ["C", "2i", 0.3089, 0.8739, 0.175], ["C", "2i", 0.3188, 0.3893, 0.3759], ["C", "2i", 0.3215, 0.4624, 0.9339], ["C", "2i", 0.3737, 0.2937, 0.4831], ["C", "2i", 0.4598, 0.9864, 0.1859], ["H", "2i", -0.0012, 0.104, 0.6074], ["H", "2i", 0.1085, 0.8165, 0.8019], ["H", "2i", 0.1496, 0.0227, 0.0426], ["H", "2i", 0.2078, 0.8527, 0.5499], ["H", "2i", 0.22, 0.6279, 0.533], ["H", "2i", 0.3018, 0.7064, 0.7589], ["H", "2i", 0.2988, 0.1234, 0.6548], ["H", "2i", 0.3358, 0.5979, 0.9598], ["H", "2i", 0.3312, 0.383, 0.0253], ["H", "2i", 0.4073, 0.4718, 0.313], ["H", "2i", 0.4286, 0.4284, 0.8574], ["H", "2i", 0.4518, 0.1044, 0.1253], ["H", "2i", 0.4216, 0.0792, 0.8516], ["H", "2i", 0.4664, 0.0231, 0.2927], ["H", "2i", 0.5059, 0.3, 0.5023], ["N", "2i", 0.0832, 0.2748, 0.9202], ["N", "2i", 0.1474, 0.6515, 0.2081], ["N", "2i", 0.296, 0.719, 0.2397]], "relaxed_in": "r²SCAN+rVV10", "starting_structure": "a measured one from the Crystallography Open Database"}, "ground_state": {"method": "r²SCAN+rVV10", "program": "dft", "energy_above_hull_meV_per_atom": 169, "magnetic_order": "none"}, "notes_on_the_results": {"notes": ["By Löwdin's projections, N1's p orbital along the axis of Vzz holds 1.60 electrons, and the two across it 1.17 each on average; N2's p orbital along the axis of Vzz holds 1.43 electrons, and the two across it 1.15 each on average; N3's p orbital along the axis of Vzz holds 0.97 electrons, and the two across it 1.43 each on average. These counts move charge from anions to cations, so they compare only between sites with like neighbours, and to about 0.03 electron. In our tests such counts followed large changes of a gradient, but not always those of about 10%.", "Where the asymmetry is near 1, Vzz's sign and axis say little."]}, "run_times": {"this_property": ["r²SCAN+rVV10 single point with electric field gradients (68 atoms, 72 k-points): 25 s on 16 vCPUs (AMD EPYC).", "r²SCAN+rVV10 single point (68 atoms, 72 k-points): 63 s on 16 vCPUs (Intel Xeon).", "Together these used 23 vCPU-minutes."]}}